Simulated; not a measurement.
{"series": "IrO(hfac)* (hfac is hexafluoroacetylacetonate, C5HO2F6), on the clean faces of conductors", "what_changes": "the face", "about": "These values are gathered from the members' own records, and the series may have further members that aren't given here. A pair of members is compared in the methods that have both. The methods disagree on it if two put it in opposite orders, each by more than any stated margin, and it's otherwise too close to tell if one is within that margin. Signs are counted likewise. A percentage is null where the mean size is within the margin. Agreement between methods doesn't show that they're right.", "quantities": [{"quantity": "the energy of Ir(solid) + 3 H2O(g) + 5 CH4(g) + 6 HF(g) → IrO(hfac)* + 15.5 H2(g), in eV", "methods_and_checks": ["Plane-wave PAW DFT. rev-vdW-DF2 made the structures and vibrations, from starts that learned potentials proposed, and r²SCAN+rVV10, optB88-vdW and RPBE are single points on those structures. optB88-vdW is close kin to rev-vdW-DF2, so their agreement shows little, and RPBE has no dispersion, so it binds large fragments too weakly. A star marks what is adsorbed. Each fragment is alone in its cell on a clean face, where a film that grows is crowded and rough. Energies are electronic, with no zero-point energy unless they say so. Against 9 binding energies of H, O and small molecules on Ru, Rh and Ir, derived from measurements, the mean absolute error was 0.33 eV (29% of the mean size) in rev-vdW-DF2, 0.49 (43%) in r²SCAN+rVV10, 0.33 (29%) in optB88-vdW and 0.29 (25%) in RPBE. In rev-vdW-DF2, all of them were too strong. RPBE's error is mostly that of NH₃ and two alkanes, which it binds too weakly or not at all. In rev-vdW-DF2, 7 differences between them of over 0.2 eV (0.61 on average) were 25% off, and 100% had the right sign. So rev-vdW-DF2 missed our pass mark (0.2 eV and 25%, with differences under 50% off and 85% right in sign). Trends between faces are barely tested. No measured case had a halogen, a precursor or a large ligand, or was on Mo or a compound. In all 26 whole reactions that were checked against tabulated enthalpies (of metal halides, carbonyls and RuO₄), all four methods put the way from the gaseous precursor to the film too far uphill, by a mean 1.6 to 1.9 eV a molecule (47% to 57% of the mean size). Their spread doesn't show this error, and how it's shared among the steps is unknown."], "members": [{"member": "Ir(100)", "rev-vdW-DF2": 9.18, "r²SCAN+rVV10": 9.48, "optB88-vdW": 8.8, "RPBE": 12.92}, {"member": "Ir(111)", "rev-vdW-DF2": 10.4, "r²SCAN+rVV10": 10.71, "optB88-vdW": 9.97, "RPBE": 14.34}, {"member": "Ir(211)", "rev-vdW-DF2": 8.66, "r²SCAN+rVV10": 8.95, "optB88-vdW": 8.24, "RPBE": 12.01}], "agreement": {"margin": 0.05, "all methods but RPBE": {"on_each_member's_sign": {"agree": 3, "disagree": 0}, "on_each_pair's_order": {"agree": 3, "disagree": 0}}, "all methods": {"on_each_member's_sign": {"agree": 3, "disagree": 0}, "on_each_pair's_order": {"agree": 3, "disagree": 0}}, "r²SCAN+rVV10 against rev-vdW-DF2": {"on_each_member's_sign": {"agree": 3, "disagree": 0}, "on_each_pair's_order": {"agree": 3, "disagree": 0}, "mean_difference": 0.3, "mean_absolute_difference_as_percent_of_the_mean_size": 3.2, "mean_absolute_difference_in_changes_between_members_as_percent_of_their_mean_size": 1.1}, "optB88-vdW against rev-vdW-DF2": {"on_each_member's_sign": {"agree": 3, "disagree": 0}, "on_each_pair's_order": {"agree": 3, "disagree": 0}, "mean_difference": -0.41, "mean_absolute_difference_as_percent_of_the_mean_size": 4.4, "mean_absolute_difference_in_changes_between_members_as_percent_of_their_mean_size": 2.9}, "RPBE against rev-vdW-DF2": {"on_each_member's_sign": {"agree": 3, "disagree": 0}, "on_each_pair's_order": {"agree": 3, "disagree": 0}, "mean_difference": 3.68, "mean_absolute_difference_as_percent_of_the_mean_size": 39.1, "mean_absolute_difference_in_changes_between_members_as_percent_of_their_mean_size": 33.9}}}]}